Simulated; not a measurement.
{"formula": "HgCdIn2I4", "space_group": "C2/m", "property": "relaxed structure and formation energy", "method": {"name": "r²SCAN+rVV10", "program": "our DFT code"}, "notes": ["A learned potential took the relaxation's first steps, and DFT finished it. No distortion of lower symmetry was looked for, except any that an order of spins or orbitals brings, so the crystal may be unstable against one.", "The values with spin–orbit coupling rest on a further run, with no atom moved. All the others leave it out. In our tests on six compounds, our DFT code and VASP differed by 0.01 eV per atom on average in the coupling's effect on the formation energy.", "The hull is built from a list of measured and predicted phases of these elements, in the same method. Most of those were relaxed by a learned potential and then loosely by DFT, which in a few left the potential's cell as it was.", "A label such as I1 counts that element's sites, in the structure's order.", "Our list of phases has no other structure of this formula, so none was compared."], "caution": "Some of these results are doubtful; see the notes after them.", "values": {"formation_energy_eV_per_atom": -0.504, "energy_above_hull_meV_per_atom": 23, "cohesive_energy_eV_per_atom": 2.15, "band_gap_eV": 1.07, "gap_is_direct": false, "least_direct_gap_eV": 1.6, "density_g_per_cm3": 6.3, "volume_Å3_per_atom": 34.61, "magnetic_order": "none", "formation_energy_with_spin_orbit_eV_per_atom": -0.483, "band_gap_with_spin_orbit_eV": 0.98, "least_direct_gap_with_spin_orbit_eV": 1.57, "dimensions_of_bonding": 3, "is_polar": false, "nearest_neighbours_Å": {"Cd–I": 2.95, "Hg–In": 3.26}, "neighbours": {"Hg": "4 In at 3.26 Å [square, angles 87 to 93°]", "Cd": "6 I (2 at 2.95 and 4 at 3.02 Å) [CdI₆ octahedron, angles 84 to 96°]", "In": "2 Hg at 3.26 Å and 6 I at 3.29 to 3.60 Å", "I1": "2 Cd at 3.02 Å (96° apart) and 3 In (1 at 3.51 and 2 at 3.60 Å)", "I2": "1 Cd at 2.95 Å and 3 In (2 at 3.29 and 1 at 3.59 Å)"}, "lowest_mixture_of_other_formulas": [{"formula": "InI", "space_group": "Cmcm", "share_of_atoms": 0.5, "formation_energy_eV_per_atom": -0.522, "structure_is_from": "the Materials Project"}, {"formula": "CdI2", "space_group": "P6_3mc", "share_of_atoms": 0.375, "formation_energy_eV_per_atom": -0.71, "structure_is_from": "the Materials Project"}, {"formula": "Hg", "share_of_atoms": 0.125}], "energy_above_that_mixture_meV_per_atom": 23}, "structure": {"cell": {"a": 13.864, "b": 4.482, "c": 9.854, "beta": 115.26}, "sites": [["Hg", "2a", 0, 0, 0], ["Cd", "2d", 0, 0.5, 0.5], ["In", "4i", 0.3243, 0, 0.8061], ["I", "4i", 0.1218, 0, 0.439], ["I", "4i", 0.3454, 0, 0.1821]], "relaxed_in": "r²SCAN+rVV10", "before_relaxation": {"source": "a calculated one from the Alexandria database", "space_group": "C2/m", "cell": {"a": 14.537, "b": 4.57, "c": 10.093, "beta": 116.31}, "sites": [["Hg", "2a", 0, 0, 0], ["Cd", "2d", 0, 0.5, 0.5], ["In", "4i", 0.3134, 0, 0.7935], ["I", "4i", 0.1192, 0, 0.4397], ["I", "4i", 0.3462, 0, 0.1864]]}}, "notes_on_the_results": {"notes": ["Through its 6 I, Cd shares edges with 2 Cd and 6 In, and corners with 6 In. Through its 6 I, In shares edges with 3 Cd and 6 In, and corners with 3 Cd. That count leaves out Hg.", "The formation energy is relative to solid Hg, hcp Cd, fcc In and solid I₂.", "No moments survive from a start with parallel spins.", "The band gap is indirect, from the zone-boundary point k = (0, 0, 0.5) to the zone-boundary point k = (0.5, 0.5, −0.5). The least direct gap lies at a point near k = (0.13, 0, −0.4). Here k is in the reciprocal axes of the conventional cell.", "At its size, the gap in r²SCAN+rVV10 is typically 20 to 40% too narrow, by our tests, and can be under half the real one."], "on_the_method": {"known_error": "On compounds with a large volume per atom in our tests, it missed measured formation enthalpies by 0.06 eV per atom and volumes by 1.7% on average. Its competing phases and elements may have used any of our builds. Put on one zero, their energies agreed within 0.13 meV per atom in nine of ten, but about one magnetic run in fifty ended in another state."}}, "run_times": {"relaxation_and_ground_state": ["The learned potential PET-MAD, first guess at the structure, which DFT may not use (8 atoms): 19 s on 4 vCPUs (AMD EPYC).", "Our DFT code, r²SCAN+rVV10 single point, 2 runs (8 atoms): 16 s (24 k-points) and 27 s (36 k-points, spin-polarised) on 4 vCPUs (Intel Xeon).", "Our DFT code, r²SCAN+rVV10 relaxation (8 atoms, 36 k-points, 9 steps): 53 s on 4 vCPUs (Intel Xeon).", "Our DFT code, r²SCAN+rVV10 relaxation (8 atoms, 144 k-points, 5 steps): 14 s on 16 vCPUs (AMD EPYC).", "Our DFT code, r²SCAN+rVV10 single point with band energies (8 atoms, 36 k-points, bands at 86 k-points): 10 s on 16 vCPUs (Intel Xeon).", "Our DFT code, r²SCAN+rVV10 single point with band energies, 2 runs (8 atoms, 36 k-points): 25 s (bands at 22 k-points) and 38 s (bands at 56 k-points) on 4 vCPUs (Intel Xeon).", "Our DFT code, r²SCAN+rVV10+SOC single point with band energies (8 atoms, 24 k-points, bands at 11 k-points): 12 s on 16 vCPUs (Intel Xeon).", "Together these used 21 vCPU-minutes."]}}